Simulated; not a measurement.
{"formula": "Mn3Ni4Al", "space_group": "I4/mmm", "property": "Bader charges", "method": {"name": "r²SCAN, with Bader's analysis of the density", "program": "our DFT code", "known_error": "In our tests on over 100 crystals, our DFT code's and VASP's mean charges of an element differed by 0.01 e in the median, and by about 0.3 e at most, in perchlorates, where our DFT code's match a calculation with all the electrons."}, "notes": ["A Bader charge is not an oxidation state: in a salt it's usually smaller, and in an alloy it also counts how the atoms share the space.", "Our own script averages the atoms' charges, and gives any maximum of the density on a bond between two like atoms of a non-metal or metalloid to those atoms.", "Electrons between the atoms, as in an electride, count as an atom's unless the density has a maximum there.", "The remaining notes are on the crystal's structure and ground state.", "r²SCAN can give a metal moments that are too large, or that the real one lacks, and can choose the wrong order.", "r²SCAN's large moments on Mn made several metals' volumes over 5% too large in our tests."], "structure": {"cell": {"a": 4.01, "c": 12.147}, "sites": [["Mn", "2a", 0, 0, 0], ["Mn", "4e", 0, 0, 0.2513], ["Ni", "8g", 0, 0.5, 0.124], ["Al", "2b", 0, 0, 0.5]], "relaxed_in": "r²SCAN", "starting_structure": "a calculated one from the Alexandria database"}, "values": {"mean_charges_e": {"Mn": 0.59, "Ni": -0.87, "Al": 1.71}, "mean_basin_volumes_Å3": {"Mn": 11.0, "Ni": 14.5, "Al": 6.6}}, "ground_state": {"method": "r²SCAN", "program": "our DFT code", "energy_above_hull_meV_per_atom": 15, "magnetic_order": "ferromagnetic"}, "run_times": {"this_property": ["Our DFT code, r²SCAN single point with Bader charges (8 atoms, 864 k-points, spin-polarised): 79 s on 4 vCPUs (AMD EPYC)."]}}